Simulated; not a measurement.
{"material": "amorphous Ta₅₀Ti₃₀Bi₂₀ oxide", "nominal_atomic_percent": {"Bi": 6.35, "O": 68.25, "Ta": 15.87, "Ti": 9.52}, "how_its_cells_were_made": "The learned potential PET-MAD-S 1.6 cooled 6 melts of about 99 atoms (starting temperature 4100 to 4400 K) at 90 to 96 K/ps, with its pressure corrected to DFT's, to 45% of their starting temperature, and then to 300 K in a few ps. VASP, in r²SCAN+rVV10 without spin, then relaxed each glass's atoms and volume at 0 K. Springs kept the hot anions from pairing. So fast a quench leaves more disorder than a real glass has, and the composition may really crystallise or unmix.", "cells": 6, "density": {"method": "The volume that VASP's r²SCAN+rVV10 gave after the learned potential's quench.", "known_error": "It was 4% from the measured density (root mean square) in 45 oxide glasses and dense films.", "g_per_cm3": 7.15}, "thermal_conductivity": {"method": "Calculated by the harmonic theory of Allen and Feldman, in r²SCAN+rVV10 without spin, by our plane-wave PAW DFT code. That relaxed each cell's atoms again at its volume, to 0.003 eV/Å, and found its force constants by perturbation theory, at 500 eV and Γ. They were interpolated to 4×4×4 wavevectors, with the long-ranged forces of the Born charges. A mode's diffusivity sums its couplings to the others by the heat flux, and we gave that sum's delta function a Gaussian's standard deviation of 1.1 meV, which is four spacings of the lower half of the modes. The modes have Bose–Einstein statistics, and the structure is frozen at every temperature. Anharmonicity, the long free paths of sound waves, any electrons' heat and a film's interfaces are left out.", "known_error": "It usually reads low, and it failed its check on films. For about 55 bulk oxide glasses at room temperature, it gave a median 0.8 of the measured value, and 0.65 to 1.1 for eight in ten. About a quarter of those were measured as diffusivities, which we multiplied by our own heat capacities. For 19 oxide and nitride films the median was 0.8 too, but that range was 0.5 to 1.6, and it predicted the changes between one laboratory's films no better than assuming none. In–Zn and In–Ga–Zn oxides read 0.45 to 0.75, and no oxide of Hf or Zr could be checked. Other temperatures are nearly unchecked, and the cold values can be much lower still, as Si₃N₄'s was at 100 K.", "numerical_tests": "In tests on three to fourteen oxide cells each, other k-points, a higher cutoff or HSE06 moved the value at 300 K by under 2%. Twice the atoms moved Al₂O₃'s by 2%, and SiO₂'s by −1 ± 8%. VASP's force constants, with our own sum, agreed within 3% in two cells.", "cautions": ["Some of these results are doubtful; see the notes after them."], "at_300_k_w_per_m_k": 0.725, "its_standard_error_over_the_cells": 0.02, "by_cell_at_300_k_w_per_m_k": {"1": 0.762, "2": 0.766, "3": 0.688, "4": 0.701, "5": 0.776, "6": 0.656}, "thermal_diffusivity_at_300_k_mm2_per_s": 0.31, "by_temperature_w_per_m_k": {"100 K": 0.349, "150 K": 0.488, "200 K": 0.592, "250 K": 0.669, "300 K": 0.725, "400 K": 0.797, "500 K": 0.838, "600 K": 0.863}, "notes_on_the_results": {"cautions": ["In cells 2, 5 and 6, some interpolated modes away from Γ are imaginary, and are left out."]}}, "minimum_thermal_conductivity": {"method": "Cahill and Pohl's formula, for comparison, with the speeds of sound from Voigt's averages of VASP's r²SCAN+rVV10 elastic constants. For those a learned potential proposed how the ions follow a strain.", "known_error": "For about 75 oxides and nitrides, the value at 300 K was a median 1.0 times the measured one, and 0.7 to 1.6 for eight in ten. Such cells' Young's moduli average about a fifth under the measured ones, so the speeds are probably a tenth low.", "longitudinal_and_transverse_speeds_km_per_s": [4.11, 2.24], "at_300_k_w_per_m_k": 0.79, "at_high_temperature_w_per_m_k": 0.85}, "thermodynamics": {"method": "Our harmonic sums over the same r²SCAN+rVV10 modes of our DFT code, at constant volume.", "known_error": "They weren't checked against measurements. They leave out anharmonicity, expansion, the glass transition and the configurational entropy.", "heat_capacity_j_per_g_k": {"100 K": 0.141, "150 K": 0.207, "200 K": 0.259, "250 K": 0.297, "300 K": 0.326, "400 K": 0.363, "500 K": 0.385, "600 K": 0.398}, "vibrational_entropy_at_300_k_j_per_k_and_mole_of_atoms": 20.8, "zero_point_energy_mev_per_atom": 68.9}, "vibrations": {"method": "Our sums over the same harmonic r²SCAN+rVV10 modes and Allen–Feldman diffusivities of our DFT code, with the cells pooled. A participation ratio is 1 where all atoms share a mode's energy equally.", "known_error": "They weren't checked against measurements. In four cells of various glasses, VASP's wavenumbers agreed within about 5 cm⁻¹ (root mean square). So small a cell describes the lowest band poorly, and overstates a localised mode's participation ratio.", "columns": ["per cent of the modes", "their mean diffusivity in mm²/s", "per cent of the conductivity at 300 K", "their mean participation ratio at Γ", "per cent of the infrared intensity at Γ, by the Born charges of every cell"], "by_wavenumber_per_cm": {"0 to 50": [3.0, 0.575, 7.4, 0.13, 0.3], "50 to 100": [9.0, 0.363, 13.9, 0.19, 1.3], "100 to 150": [8.4, 0.324, 11.4, 0.3, 2.3], "150 to 200": [8.2, 0.299, 9.9, 0.39, 3.5], "200 to 250": [8.5, 0.299, 9.9, 0.4, 6.2], "250 to 300": [8.0, 0.314, 9.4, 0.39, 8.5], "300 to 350": [7.5, 0.323, 8.5, 0.39, 8.5], "350 to 400": [6.9, 0.279, 6.4, 0.36, 8.1], "400 to 450": [6.4, 0.256, 5.0, 0.33, 7.5], "450 to 500": [6.0, 0.241, 4.1, 0.28, 8.5], "500 to 550": [5.0, 0.246, 3.2, 0.26, 9.8], "550 to 600": [4.2, 0.259, 2.6, 0.23, 8.5], "600 to 650": [4.4, 0.278, 2.6, 0.23, 8.5], "650 to 700": [3.7, 0.275, 2.0, 0.24, 7.9], "700 to 750": [2.1, 0.242, 0.9, 0.2, 3.5], "750 to 800": [2.0, 0.354, 1.1, 0.23, 2.2], "800 to 850": [2.3, 0.289, 0.9, 0.21, 1.8], "850 to 900": [2.2, 0.24, 0.6, 0.17, 1.6], "900 to 950": [1.4, 0.147, 0.2, 0.11, 1.1], "950 to 1000": [0.6, 0.053, 0.0, 0.06, 0.3]}}, "dielectric_response": {"method": "Perturbation theory in r²SCAN+rVV10 by our DFT code, on a shifted 2×2×2 mesh, with the ions' part from the harmonic modes at Γ. One soft mode can dominate that part in a cell, so these are medians over every cell.", "known_error": "These weren't themselves checked against measurements. In 356 oxide cells both constants were a median 2% above those of a method in VASP, whose static constant erred by about 25% against measured oxides. That one was 1.6 to 1.8 times too high for five of nine films with much La or Zr, and only 0.4 to 0.6 of the four highest measured constants, those of Nb₂O₅, SrTa₂O₆, LaLuO₃ and a bismuth borate.", "electronic_dielectric_constant": 4.99, "static_dielectric_constant": 29.6, "mean_born_charges_e": {"Bi": 4.63, "O": -2.63, "Ta": 6.41, "Ti": 5.16}}, "run_times": ["r²SCAN+rVV10 relaxation, perturbation theory with a field and Allen–Feldman sums in our DFT code, 6 runs (97 to 101 atoms): 562 to 694 s each on 16 vCPUs (AMD EPYC)."]}